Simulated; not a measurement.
{"material": "amorphous Hf₅₀Ti₂₆Si₂₄ oxide", "family": "amorphous high-κ oxides", "design": {"base": "Hf", "second": "Si", "second_percent": 24, "third": "Ti", "third_percent": 26, "fourth": null, "fourth_percent": 0, "nitrogen": 0}, "nominal_atomic_percent": {"Hf": 16.67, "O": 66.67, "Si": 8.0, "Ti": 8.67}, "method": "One cell of this glass, which learned potentials quenched from the melt and DFT then relaxed. One cell's values scatter about the glass's. Springs kept the hot anions from pairing. So fast a quench leaves more disorder than a real glass has, and the composition may really crystallise or unmix. VASP then calculated the cells in r²SCAN+rVV10 at one k-point, without spin. A cell counts as relaxed if no force is over 0.15 eV/Å. A learned potential proposes how the ions follow a strain or a field, and directions in which it slides are pinned. That can leave one cell's modulus a fifth too high. The moduli are Voigt's averages, an upper bound. Neighbours are counted within 1.32 times the cation's usual distance to its three nearest anions, and their means are over the cations. The mean bond length averages each kind of bond's median. The formation energy is from the elements' crystals and molecules, whose runs had their own cutoff and k-meshes, with no correction. The electrons' responses are plain r²SCAN's. The spectrum is of independent electrons on a finer mesh, with the empty bands raised by HSE06's shift. Tauc's line is fitted where α is 30,000 to 200,000 per cm, and no gap is given where it ends well below the cells' lowest transitions. The index is at 633 nm, from ε∞ in a finite field, with that spectrum's dispersion.", "check_against_measurements": {"summary": "Against measurements on dense films and bulk glasses of oxides and oxynitrides, this method's mean error, and its root-mean-square error in a change, were: density 1% low and 5% (45 cases); Young's modulus 18% low and 21% (29 cases); index 1% high and 3% (34 cases); dielectric constant κ 3% low and 37% (76 cases); Tauc gap 13% low and 23% (31 cases, and 1 with no value). Over amorphous materials of all sorts, they were 1% high and 2% for 50 bond lengths, and 1% high and 13% for 53 coordination numbers. No formation energy or thermal conductivity was compared.", "properties": {"density": {"bar": "met", "least_change_taken_as_resolved": "12%"}, "Young's modulus": {"bar": "missed, with an error in a change of 21% (23% among films), against a bar of 11% and 64% for predicting no change", "least_change_taken_as_resolved": "26%"}, "refractive index": {"bar": "missed, with an error in a change of 4.1% among films, against a bar of 3.5% and 19% for predicting no change", "least_change_taken_as_resolved": "7%"}, "dielectric constant κ": {"bar": "missed, with an error in a change of 37% (45% among films), against a bar of 15% and 90% for predicting no change", "least_change_taken_as_resolved": "57%"}, "Tauc gap": {"bar": "missed, with an error in a change of 23%, against a bar of 9% and 39% for predicting no change", "least_change_taken_as_resolved": "26%"}, "mean bond length": {"bar": "missed, with an error in a change of 2.7% among films, against a bar of 2% and 22% for predicting no change", "least_change_taken_as_resolved": "4%"}, "mean coordination number": {"bar": "missed, with an error in a change of 13% (15% among films), against a bar of 10% and 69% for predicting no change", "least_change_taken_as_resolved": "17%"}}}, "atoms_in_the_cell": {"Hf": 17, "O": 68, "Si": 8, "Ti": 9}, "density_g_per_cm3": 6.345, "youngs_modulus_gpa": 123.459, "mean_coordination": 5.618, "mean_bond_length_angstrom": 1.985, "formation_energy_ev_per_atom": -3.434, "static_dielectric_constant": 14.698, "refractive_index": 2.019, "tauc_gap_ev": 4.539, "bulk_modulus_gpa": 101.682, "shear_modulus_gpa": 47.571, "electronic_dielectric_constant": 3.943, "hse06_gap_between_levels_at_gamma_ev": 4.131, "failures": [], "structure_from_the_learned_potential": {"cubic_cell_side_angstrom": 10.782, "positions_angstrom": {"Hf": [[4.027, 6.104, 6.034], [2.447, 0.473, 3.998], [8.12, 10.588, 2.95], [7.762, 9.943, 9.668], [7.455, 5.831, 5.492], [6.727, 4.753, 8.595], [3.457, 4.131, 9.369], [1.752, 5.213, 1.56], [5.413, 9.562, 1.392], [0.304, 2.097, 2.767], [7.819, 3.21, 2.901], [10.531, 9.573, 4.898], [2.643, 8.058, 0.204], [0.267, 10.087, 9.781], [2.058, 3.358, 6.248], [10.609, 7.836, 2.038], [8.849, 2.282, 0.116]], "O": [[7.551, 3.106, 9.502], [5.529, 5.654, 4.463], [3.999, 8.0, 9.027], [2.778, 1.551, 6.756], [3.238, 4.87, 7.466], [9.547, 8.58, 9.626], [6.936, 2.318, 1.061], [9.738, 3.193, 3.854], [3.186, 6.886, 4.382], [9.069, 1.458, 2.142], [1.156, 5.23, 5.429], [9.639, 6.05, 5.427], [3.816, 5.088, 2.379], [6.655, 5.911, 1.395], [8.688, 4.232, 1.224], [3.497, 9.957, 0.346], [5.587, 3.301, 3.204], [10.577, 6.137, 8.236], [6.127, 10.12, 3.233], [1.565, 2.195, 4.568], [4.498, 7.736, 1.224], [1.621, 8.518, 9.181], [5.707, 6.242, 9.63], [3.185, 9.413, 3.29], [8.448, 10.357, 7.825], [10.748, 5.949, 2.734], [9.375, 0.365, 10.289], [0.39, 0.165, 3.443], [7.485, 10.033, 1.115], [8.228, 1.914, 6.715], [4.743, 0.749, 1.584], [3.184, 5.993, 10.633], [8.198, 4.638, 7.16], [8.828, 10.625, 5.159], [5.237, 3.382, 8.641], [7.972, 4.926, 3.839], [7.23, 1.511, 3.866], [2.089, 7.285, 2.049], [1.635, 0.786, 10.454], [1.53, 10.337, 5.646], [3.12, 9.907, 7.585], [10.074, 2.804, 9.192], [3.875, 1.905, 10.359], [6.438, 0.663, 9.716], [0.58, 6.491, 0.19], [1.889, 3.116, 8.489], [1.221, 3.931, 2.89], [3.629, 4.162, 4.978], [7.386, 7.804, 5.383], [4.275, 1.124, 4.473], [6.647, 8.361, 8.13], [0.904, 8.191, 3.91], [2.004, 3.811, 0.104], [10.754, 2.59, 0.794], [9.002, 7.039, 1.051], [2.28, 7.269, 6.963], [8.311, 5.728, 9.9], [2.348, 1.265, 2.036], [5.916, 5.693, 6.95], [6.446, 10.623, 6.206], [10.551, 8.33, 6.462], [6.162, 8.747, 10.403], [0.815, 9.113, 0.761], [9.368, 8.982, 3.168], [5.015, 4.13, 0.164], [10.77, 3.245, 6.557], [4.662, 8.063, 6.29], [0.72, 0.213, 8.045]], "Si": [[2.766, 8.402, 7.99], [2.495, 7.986, 3.524], [3.159, 0.819, 0.637], [7.973, 0.34, 6.49], [5.607, 7.795, 9.233], [8.126, 5.7, 0.791], [2.019, 0.204, 7.085], [4.615, 4.512, 3.73]], "Ti": [[0.32, 6.646, 6.563], [9.312, 3.14, 7.482], [9.956, 6.794, 9.806], [5.472, 1.291, 3.264], [10.524, 4.881, 4.213], [4.896, 5.766, 0.872], [1.008, 2.513, 9.969], [5.818, 2.269, 10.292], [6.241, 8.805, 6.32]]}}, "structure_relaxed_by_dft": {"cubic_cell_side_angstrom": 10.773, "positions_angstrom": {"Hf": [[4.028, 6.105, 6.042], [2.453, 0.485, 4.022], [8.114, 10.583, 2.94], [7.748, 9.918, 9.661], [7.454, 5.831, 5.487], [6.716, 4.744, 8.59], [3.446, 4.121, 9.355], [1.752, 5.204, 1.555], [5.402, 9.546, 1.404], [0.301, 2.081, 2.76], [7.805, 3.215, 2.887], [10.52, 9.563, 4.889], [2.638, 8.043, 0.19], [0.264, 10.069, 9.772], [2.054, 3.364, 6.24], [10.61, 7.838, 2.039], [8.841, 2.26, 0.111]], "O": [[7.536, 3.109, 9.506], [5.527, 5.66, 4.465], [3.995, 7.994, 9.026], [2.786, 1.548, 6.709], [3.228, 4.869, 7.46], [9.535, 8.554, 9.622], [6.919, 2.325, 1.065], [9.723, 3.194, 3.838], [3.198, 6.889, 4.385], [9.061, 1.456, 2.13], [1.165, 5.23, 5.408], [9.631, 6.034, 5.426], [3.809, 5.083, 2.378], [6.651, 5.874, 1.399], [8.706, 4.221, 1.222], [3.493, 9.937, 0.356], [5.589, 3.31, 3.205], [10.569, 6.118, 8.223], [6.121, 10.113, 3.228], [1.545, 2.202, 4.564], [4.49, 7.715, 1.22], [1.622, 8.52, 9.163], [5.697, 6.232, 9.628], [3.179, 9.416, 3.296], [8.447, 10.355, 7.82], [10.755, 5.944, 2.731], [9.362, 0.353, 10.272], [0.398, 0.157, 3.446], [7.48, 10.031, 1.111], [8.218, 1.925, 6.702], [4.741, 0.75, 1.573], [3.181, 5.979, 10.622], [8.189, 4.64, 7.16], [8.823, 10.626, 5.155], [5.223, 3.372, 8.628], [7.955, 4.926, 3.832], [7.23, 1.508, 3.854], [2.09, 7.283, 2.043], [1.634, 0.769, 10.454], [1.52, 10.32, 5.651], [3.12, 9.914, 7.588], [10.06, 2.814, 9.185], [3.856, 1.903, 10.355], [6.437, 0.656, 9.708], [0.59, 6.505, 0.183], [1.898, 3.087, 8.468], [1.224, 3.906, 2.862], [3.622, 4.16, 4.975], [7.382, 7.809, 5.378], [4.281, 1.151, 4.462], [6.655, 8.36, 8.135], [0.902, 8.178, 3.911], [1.981, 3.816, 0.081], [10.748, 2.565, 0.782], [9.007, 7.021, 1.061], [2.275, 7.256, 6.959], [8.297, 5.721, 9.894], [2.34, 1.251, 2.049], [5.914, 5.701, 6.95], [6.438, 10.618, 6.203], [10.541, 8.322, 6.468], [6.153, 8.733, 10.41], [0.818, 9.109, 0.756], [9.365, 8.978, 3.165], [5.001, 4.122, 0.154], [10.757, 3.273, 6.549], [4.641, 8.067, 6.335], [0.724, 0.244, 8.051]], "Si": [[2.776, 8.4, 7.973], [2.496, 7.978, 3.521], [3.146, 0.809, 0.642], [7.968, 0.347, 6.486], [5.603, 7.787, 9.23], [8.129, 5.686, 0.798], [2.019, 0.214, 7.082], [4.611, 4.517, 3.731]], "Ti": [[0.316, 6.639, 6.552], [9.303, 3.149, 7.479], [9.952, 6.781, 9.793], [5.47, 1.302, 3.249], [10.52, 4.869, 4.201], [4.892, 5.762, 0.868], [1.004, 2.5, 9.952], [5.805, 2.26, 10.274], [6.236, 8.801, 6.325]]}}, "run_times": ["melt and quench on the learned potential PET-MAD-S 1.6 (with VASP's single points, to correct its pressure), 6 runs (99 to 102 atoms): 3,668 to 4,319 s each on 4 vCPUs (Intel Xeon).", "r²SCAN+rVV10 relaxation in VASP, 6 runs (99 to 102 atoms): 437 to 1,146 s each on 16 vCPUs (AMD EPYC, Intel Xeon).", "r²SCAN response to a field in VASP, 4 runs (99 to 102 atoms): 1,560 to 2,310 s each on 16 vCPUs (AMD EPYC).", "r²SCAN+rVV10 force constants in VASP, 4 runs (99 to 102 atoms): 487 to 1,506 s each on 16 vCPUs (AMD EPYC, Intel Xeon).", "r²SCAN+rVV10 elastic constants in VASP, 5 runs (99 to 102 atoms): 1,072 to 4,589 s each on 16 vCPUs (AMD EPYC, Intel Xeon).", "HSE06 levels in VASP, 4 runs (99 to 102 atoms): 273 to 326 s each on 16 vCPUs (AMD EPYC, Intel Xeon).", "r²SCAN optical spectrum in VASP, 4 runs (99 to 102 atoms): 690 to 848 s each on 16 vCPUs (AMD EPYC, Intel Xeon).", "r²SCAN+rVV10 elastic constants in VASP, with no result: 812 s on 16 vCPUs (AMD EPYC)."]}